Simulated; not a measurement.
{"formula": "Gd2Si2O7", "space_group": "P4_12_12", "property": "lattice thermal conductivity", "of": {"temperature_K": 300}, "method": {"name": "the phonons' Boltzmann equation with three-phonon, four-phonon and isotope scattering but none by spins, and wave-like tunnelling between branches, on forces from r²SCAN", "program": "The DFT code, phono3py 4.13 and FourPhonon 1.3, with our own scripts for the force constants", "known_error": "Our test against measurement left out runs that failed such a check."}, "notes": ["The crystal is taken as perfectly ordered, and any mixing of its elements on one kind of site, as in a solid solution, would usually lower the conductivity, and greatly if their masses differ widely.", "The forces are those of the antiferromagnetic state that was calculated, at 0 K. Heat that the spins carry is left out, and so is their scattering of phonons. That scattering would lower the lattice's part, above all where the spins are disordered. In our test at 300 K, MnF₂, MnO and MnTe, and NiO and Fe₂O₃ with a U, came out at 0.7 to 1.4 times their measured conductivities, but Cr₂O₃ at 3.4 times.", "Wavevectors q are in the reciprocal axes of the conventional cell.", "The remaining notes are on the crystal's structure and ground state.", "The gap in r²SCAN is typically 20 to 30% too narrow, by our tests.", "r²SCAN can choose the wrong magnetic order, or give one to a crystal that really has none."], "caution": "Some of these results are doubtful; see the notes after them.", "structure": {"cell": {"a": 6.729, "c": 12.237}, "sites": [["Gd", "8b", 0.1208, 0.3471, 0.1169], ["Si", "8b", 0.0966, 0.1561, 0.6252], ["O", "4a", 0.8152, 0.8152, 0], ["O", "8b", 0.0211, 0.0661, 0.8784], ["O", "8b", 0.0497, 0.6653, 0.1731], ["O", "8b", 0.1385, 0.2957, 0.3007]], "relaxed_in": "r²SCAN", "starting_structure": "a calculated one from the Open Quantum Materials Database"}, "values": {"conductivity_W_per_m_K": null}, "ground_state": {"method": "r²SCAN", "program": "dft", "energy_above_hull_meV_per_atom": 12, "magnetic_order": "antiferromagnetic", "kind_of_order_is_decided_in_this_method": false}, "notes_on_the_results": {"notes": ["The conductivity isn't settled, since the mesh of phonons is too coarse for it.", "The solution itself came to 4.53 W/(m K), as a mean over directions. That and the figures below may be far off, and count as no values. The force constants were fitted to the forces in 36 randomly displaced supercells, with Born charges found by perturbation theory with PBEsol, on the crystal as relaxed in that.", "By direction, the solution came to 4.59 W/(m K) in the plane of a and b, and 4.41 along c. These values by direction aren't settled, since the mesh of phonons is too coarse for them.", "The heat capacity is 2.29 MJ/(m³ K). In displacements as large as classical thermal motion's, the cubic forces are 13% of the harmonic ones. The strongest bonds set that figure, which says little of a loosely held atom. Over all the modes, most of which carry little heat, the phonons' widths are on average 1.5% of their frequencies. Four-phonon collisions make 4% of the scattering of those that carry the heat.", "Half of the heat is carried by phonons below 61 cm⁻¹, and nine tenths below 129, in a spectrum that reaches 1057 and whose widest gap runs from 702 to 807. Half is carried by free paths of over 43 nm, in modes that hold 0.72% of the heat capacity. Half is carried by phonons that are faster than 2.6 km/s, and half by those that live longer than 13 ps. These medians follow whichever modes still carry the heat, so more scattering can raise them.", "By frequency, 32% of the heat is carried below 40 cm⁻¹, and from there, in steps of 20 cm⁻¹, the shares are 16, 29, 9, 3, 4 and 3%, with 5% above 160. By branch, counted from the lowest at each wavevector, the first 6 carry 25, 27, 14, 4, 9 and 1%, and the other 126 together 20%.", "These are the 8 modes with the largest shares of the heat on this mesh of 75 wavevectors, each with its number of equivalent wavevectors, its frequency, speed and lifetime, and their joint share: branch 2 at q = (1/5, 0, 0), ×4, 31 cm⁻¹, 3.0 km/s, 76 ps, 12.5%; branch 1 at q = (1/5, 0, 1/3), ×8, 38 cm⁻¹, 2.7 km/s, 32 ps, 7.2%; branch 3 at q = (1/5, 0, 0), ×4, 63 cm⁻¹, 4.3 km/s, 15 ps, 5.0%; branch 1 at q = (1/5, 0, 0), ×4, 26 cm⁻¹, 2.5 km/s, 40 ps, 4.9%; branch 3 at q = (1/5, 0, 1/3), ×8, 55 cm⁻¹, 3.3 km/s, 14 ps, 4.6%; branch 2 at q = (1/5, 1/5, 1/3), ×8, 62 cm⁻¹, 3.8 km/s, 12 ps, 4.5%; branch 5 at q = (0, 0, 1/3), ×2, 62 cm⁻¹, 5.9 km/s, 12 ps, 3.5%; branch 5 at q = (1/5, 0, 1/3), ×8, 75 cm⁻¹, 3.8 km/s, 7.9 ps, 3.5%. The modes nearest Γ also stand for the longer waves that the mesh misses, so their shares, and those of the lowest frequencies, depend on the mesh.", "It would be 4% higher without four-phonon scattering, 2% higher with one isotope of each element, and the same by relaxation times, which treat every collision as resisting the flow. Tunnelling between modes gives 9% of it, or 0.39 W/(m K), which is left out of the shares of the heat above. Our own correction for the longest sound waves, which phono3py's mesh samples poorly, gives 21% of the conductivity. In grains of 100 nm, whose walls scatter every phonon, it is 3.01 W/(m K), or 66% as much. That includes 0.39 W/(m K) of tunnelling, which was calculated again with the walls' scattering added to the modes' widths. Of the heat in those grains, tunnelling aside, half is carried below 67 cm⁻¹ and nine tenths below 142, and the lowest three branches carry 55%. Tunnelling isn't calculated again for the mean values without four-phonon scattering and with one isotope of each element, but is held at 0.39 W/(m K).", "By the fitted force constants, the lowest optical mode at Γ is 54 cm⁻¹, moving the atoms mostly perpendicular to c, with 75% of its kinetic energy on Gd and 18% on O; and the lowest mode of the waves that double the cell, at Z, is 33 cm⁻¹, moving the atoms mostly perpendicular to c, with 68% of its kinetic energy on Gd, 22% on O and 10% on Si. Under 40 cm⁻¹ the fit can be off by tens of cm⁻¹, and can hide a weak instability. A mode can be low because its atoms are heavy, so these shares needn't show which atom is held most loosely.", "A separate calculation of its harmonic spectrum, by frozen waves, found no imaginary mode at its own wavevectors.", "The remaining notes are on the crystal's structure and ground state.", "The crystal lies 12 meV per atom above another structure of this formula, a measured one (COD 8103805) in space group P-1.", "The magnetic order is undecided, since the lowest states are too close to rank with confidence."]}, "run_times": {"this_property": ["Drawing of randomly displaced supercells: 3 s on 4 vCPUs (AMD EPYC).", "r²SCAN single point, 40 runs (spin-polarised): from 19 s (132 atoms, 2 k-points) to 3.9 min (220 atoms, 6 k-points) on 16 vCPUs, summing to 47 min.", "PBEsol single point (44 atoms, 16 k-points, spin-polarised): 33 s on 4 vCPUs (AMD EPYC).", "PBEsol single point (44 atoms, 64 k-points, spin-polarised): 32 s on 16 vCPUs (AMD EPYC).", "PBEsol relaxation (44 atoms, 16 k-points, spin-polarised, 7 steps): 29 s on 16 vCPUs (AMD EPYC).", "PBEsol single point with band energies, 2 runs (44 atoms, 64 k-points, spin-polarised): 64 s (bands at 27 k-points) and 67 s (bands at 41 k-points) on 16 vCPUs (AMD EPYC).", "PBEsol DFPT permittivity and Born charges with their ground state (44 atoms, 16 k-points, further k-points of its own for the field's response, spin-polarised): 50 s on 16 vCPUs (AMD EPYC).", "phono3py and FourPhonon, phonon Boltzmann transport with three-phonon scattering and randomly sampled four-phonon processes, after a fit of force constants to given forces (44 atoms, 75 three-phonon q-points): 7.1 min on 16 vCPUs (AMD EPYC).", "Together these used 15 vCPU-hours."]}}